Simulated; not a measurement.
{"formula": "LaRuGa2", "space_group": "P2_1/m", "property": "Mössbauer parameters", "of": {"nucleus": "99Ru"}, "method": {"name": "r²SCAN", "program": "dft", "known_error": "In our tests its isomer shifts missed 11 measured ones by 0.06 mm/s on average, of a range of 1.9."}, "notes": ["The parameters are for atoms at rest. Velocities are for the γ ray of 89.4 keV. The coupling is eQVzz, for the excited level's tabulated quadrupole moment Q of +231 mb (Stone, IAEA, INDC(NDS)-0833, 2021).", "The isomer shift is against Ru metal, from the density at the nucleus by a straight line that is fitted to the measured shifts of 11 sites. Four of those are complex ions, which we calculated in salts of our own choice. We haven't compared this nucleus's calculated couplings with measured ones."], "caution": "The crystal's structure or ground state is in some doubt; see the notes after the results.", "structure": {"cell": {"a": 4.449, "b": 6.867, "c": 5.319, "beta": 106.51}, "sites": [["La", "2e", 0.0368, 0.25, 0.1374], ["Ru", "2e", 0.8562, 0.25, 0.5932], ["Ga", "4f", 0.3963, 0.0587, 0.7021]], "relaxed_in": "r²SCAN", "starting_structure": "a calculated one from the Open Quantum Materials Database"}, "values": {"sites": {"Ru": {"isomer_shift_mm_per_s": -0.34, "quadrupole_coupling_mm_per_s": 1.08, "Vzz_1e21_V_per_m2": 13.9, "asymmetry": 0.25, "Vzz_axis": "along c"}}}, "ground_state": {"method": "r²SCAN", "program": "dft", "energy_above_hull_meV_per_atom": 27, "magnetic_order": "none"}, "notes_on_the_results": {"notes": ["By Löwdin's projections, Ru's d orbitals hold 7.50 electrons, and dxy + dx²−y² − (dxz + dyz)/2 − dz² is −0.11, with z along the axis of Vzz. These counts move charge from anions to cations, so they compare only between sites with like neighbours, and to about 0.03 electron. A positive imbalance makes Vzz more positive, but uneven p orbitals, which aren't counted, often outweigh it.", "The remaining notes are on the crystal's structure and ground state.", "The crystal lies 27 meV per atom above another structure of this formula, one from OQMD in space group Pnma."]}, "run_times": {"this_property": ["r²SCAN single point with electric field gradients, 2 runs (8 atoms): 21 s (1,152 k-points) and 35 s (2,520 k-points) on 16 vCPUs (AMD EPYC).", "r²SCAN single point (8 atoms, 576 k-points): 14 s on 16 vCPUs (AMD EPYC).", "Together these used 19 vCPU-minutes."]}}